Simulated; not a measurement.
{"formula": "Co3Al2Si3O12", "space_group": "Ia-3d", "property": "the elastic constants, and the bulk, shear and Young's moduli", "method": {"name": "small strains, starting from the crystal as relaxed in r²SCAN", "program": "our DFT code", "run_in": "r²SCAN", "as_run": ["Our DFT code strained the relaxed crystal, in r²SCAN."], "in_general": "The cell is strained slightly along each independent direction, its atoms are relaxed, and the elastic constants are read from the stresses, in the ground state's own method and magnetic order. The moduli are Hill's means for a dense polycrystal at 0 K. They say how a perfect crystal gives at first, and nothing of when it yields or breaks. Our DFT code, VASP or ABINIT gives the forces and stresses, and our own scripts fit the constants to them. Outside our DFT code they also relax the atoms, and they correct VASP's stress for its cutoff."}, "notes": ["Our DFT code strained the relaxed crystal, in r²SCAN."], "structure": {"cell": {"a": 11.437}, "sites": [["Co", "24c", 0.125, 0, 0.25], ["Al", "16a", 0, 0, 0], ["Si", "24d", 0.375, 0, 0.25], ["O", "96h", 0.0338, 0.0518, 0.6528]], "relaxed_in": "r²SCAN", "starting_structure": "a measured one from the Crystallography Open Database"}, "values": {"bulk_modulus_in_GPa": 188, "shear_modulus_in_GPa": 94, "Young's_modulus_in_GPa": 242}, "notes_on_the_results": {"notes": ["Elastic constants in GPa (atoms relaxed under strains of about 1%): C₁₁ = 318, C₁₂ = 123, C₄₄ = 92.2.", "A polycrystal, by Hill's mean: bulk modulus 188 GPa, shear modulus 94.4 GPa, Young's modulus 242 GPa, Poisson's ratio 0.28."]}, "run_times": {"this_calculation": ["Our DFT code, r²SCAN relaxation in a fixed cell for the elastic constants, 3 runs (80 atoms, 3×3×3 k-mesh, spin-polarised): from 33 s (2 steps) to 2.4 min (5 steps) on 16 vCPUs (AMD EPYC), summing to 5.1 min."]}}